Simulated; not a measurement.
{"formula": "BaNb2O6", "space_group": "Pmma", "property": "band gap under pressure", "method": {"name": "r²SCAN, from cells of slightly less and more volume with the shape and atoms relaxed, at 0 K", "program": "dft", "known_error": "In our tests of r²SCAN on nine mostly stiff crystals without moments, the gap's dE/d ln V was on average 1.0 eV from the measured one and its dE/dP 7 meV per GPa, though a soft crystal's error per GPa can be many times that."}, "notes": ["The remaining notes are on the crystal's structure and ground state.", "A real form can lie above another if it is made at high pressure or temperature. DFT can also misrank two forms, as r²SCAN puts rutile above anatase, and hcp Co above bcc.", "The gap in r²SCAN is typically 20 to 30% too narrow, by our tests."], "caution": "Some of these results are doubtful; see the notes after them.", "structure": {"cell": {"a": 10.506, "b": 3.924, "c": 6.161}, "sites": [["Ba", "2e", 0.25, 0, 0.1828], ["Nb", "4j", 0.0775, 0.5, 0.7147], ["O", "2b", 0, 0.5, 0], ["O", "2f", 0.25, 0.5, 0.844], ["O", "4i", 0.0849, 0, 0.7205], ["O", "4j", 0.1076, 0.5, 0.3968]], "relaxed_in": "r²SCAN", "starting_structure": "a calculated one from the Materials Project"}, "values": {"gap_slope_with_pressure_meV_per_GPa": null, "gap_slope_with_log_volume_eV": null, "least_direct_gap_slope_with_log_volume_eV": null, "hydrostatic_bulk_modulus_GPa": 141}, "ground_state": {"method": "r²SCAN", "program": "dft", "energy_above_hull_meV_per_atom": 36, "band_gap_eV": 2.35, "magnetic_order": "none"}, "notes_on_the_results": {"notes": ["With 2% less and more volume (steps of 0.02 in ln V), and the shape and atoms relaxed, the pressure changes by +2.92 and −2.71 GPa, which is a bulk modulus of 141 GPa. Each 1% of volume changes a by 0.49%, b by 0.22% and c by 0.29%.", "The r²SCAN gap changes by +39 meV when squeezed and by −47 meV when stretched. Those make no single slope. The squeezed side alone gives a dE/d ln V of −1.93 eV and the stretched side −2.35, and neither counts as a result.", "The least direct gap changes by +12 meV when squeezed and by −31 meV when stretched. Those make no single slope. The squeezed side alone gives a dE/d ln V of −0.60 eV and the stretched side −1.55, and neither counts as a result.", "A small strain leads to a lower energy, so the structure may be unstable, and these results are for it with its symmetry kept.", "The remaining notes are on the crystal's structure and ground state.", "The crystal lies 36 meV per atom above another structure of this formula, a measured one (COD 1534920) in space group P2_1/c."]}, "run_times": {"this_property": ["r²SCAN relaxation in a fixed cell, 6 runs (18 atoms, 144 k-points): from 15 s (4 steps) to 31 s (9 steps) on 16 vCPUs (AMD EPYC), summing to 2.2 min.", "r²SCAN single point with band energies, 3 runs (18 atoms, bands at 38 k-points): from 25 s (40 k-points) to 30 s (36 k-points) on 4 vCPUs (Intel Xeon), summing to 85 s.", "Together these used 41 vCPU-minutes."]}}